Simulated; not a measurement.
{"formula": "Rh4Ir5", "space_group": "I4/mmm", "property": "optical response and colour of a metal", "method": {"name": "r²SCAN", "program": "dft", "known_error": "In our tests on 21 metals, its reflectance near 633 nm missed the measured one by 4 percentage points in the median, but by 19 to 28 in copper, TiN and AuAl₂, and in an earlier test by 38 in VN."}, "notes": ["The spectrum is that of independent particles, without local fields or spin–orbit coupling. The free electrons' damping isn't calculated, but taken as 0.1 eV. The transitions between bands are smeared by 0.1 eV, and their lifetimes, which would smooth peaks and dips, are left out.", "A reflectance is a flat surface's at normal incidence, and the colour is that of its mirror reflection in daylight. They and ε are means over polarisations. The film is free-standing and has that mean ε, and the sunlight is AM1.5G. The sphere is far smaller than the wavelength, and a value for a range is a mean over photon energy.", "The lowest plasmon is taken as the first energy at which ε₁ rises through zero with an ε₂ under 2, or under 5 if that zero is sharp."], "values": {"unscreened_plasma_energy_of_free_electrons_eV": 7.99, "polarisation_of_plasmon_and_onset": "none, as they are those of the mean ε", "lowest_plasmon_eV": null, "interband_onset_eV": null, "reflectance_percent": {"450 nm": 77, "550 nm": 79, "633 nm": 78, "650 nm": 78}, "permittivity_at_633_nm": {"ε1": -30, "ε2": 40}, "interband_ε2": {"0.5 eV": 169, "0.75 eV": 79, "1 eV": 58, "1.25 eV": 48, "1.5 eV": 44, "2 eV": 38, "3 eV": 16, "5 eV": 4.1}, "plasmonic_quality_−ε1/ε2_at_633_nm": 0.76, "colour_CIELAB": {"L*": 91, "a*": -1, "b*": 1, "C*": 2}, "sunlight_absorbed_by_an_opaque_piece_percent": 18, "daylight_through_a_10_nm_film_percent": 8, "width_of_hyperbolic_range_eV": 0.0, "absorption_of_a_small_sphere_in_water_um2_per_um3": {"400 to 700 nm": 6.4, "700 to 1350 nm": 1.7}, "mean_interband_ε2_from_800_to_2500_nm": 68}, "structure": {"cell": {"a": 8.115, "c": 3.824}, "sites": [["Rh", "8i", 0.3303, 0, 0], ["Ir", "2a", 0, 0, 0], ["Ir", "8h", 0.3337, 0.3337, 0]], "relaxed_in": "r²SCAN", "starting_structure": "a calculated one from the Alexandria database"}, "ground_state": {"method": "r²SCAN", "program": "dft", "energy_above_hull_meV_per_atom": 2, "magnetic_order": "none"}, "notes_on_the_results": {"notes": ["The free electrons' plasma energy is 7.99 eV (8.0 across c and 8.1 along c). The mean ε₁ first rises through zero at 8.75 eV, but with an ε₂ of 2.5 that is too damped to count as a plasmon. With such a loss a zero counts only if its width is under a fifth of its energy, and this one's width is 4.26 eV. The mean ε has no plasmon up to 24 eV.", "The mean ε₂ of the transitions between bands is already over 1 at 0.3 eV, the lowest energy that is looked at, so no onset is given.", "The absorption of a small sphere of it in water has no strong, clear peak between 0.5 and 5 eV, but rises to 58 μm² per μm³ by 5 eV. The sphere's plasmon needs ε₁ near −3.5 and a small ε₂."]}, "run_times": {"this_property": ["r²SCAN single point with independent-particle optics (9 atoms, 648 k-points, 167 bands, k·p interpolation between the k-points): 3.5 min on 4 vCPUs (AMD EPYC)."]}}